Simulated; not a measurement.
{"series": "Ions by the loss of CO from FeHₙ(CO), in the gas", "what_changes": "the number of H ligands, n", "about": "These values are gathered from the members' own records, and the series may have further members that aren't given here. A pair of members is compared in the methods that have both. The methods disagree on it if two put it in opposite orders, each by more than any stated margin, and it's otherwise too close to tell if one is within that margin. Signs are counted likewise. A percentage is null where the mean size is within the margin. Agreement between methods doesn't show that they're right.", "quantities": [{"quantity": "the threshold at 0 K of dissociative ionisation, in eV", "methods_and_checks": ["A threshold is the least energy that an electron has to bring for the parts at rest, with no barrier or resonance calculated, and a negative one means that the step gives out energy. Single points in PySCF, in a triple-zeta basis with diffuse functions (quadruple zeta for CCSD(T)), on ωB97X-D3(BJ) structures, with a shared spin–orbit shift and, unless the value is vertical, zero-point energy. A member may never have been made. Each ion has the lowest form that any start reached. Other isomers weren't searched for, and may lie lower. The check that follows covers only the members that are marked as within it. On 16 measured thresholds of dissociative ionisation (of halomethanes, three hydrides and three carbonyls), ωB97M-V is off by a mean of 0.25 eV (2.1%), which passes the limit of 3% that was set beforehand, as do its trends."], "members": [{"member": "e⁻ + Fe(CO) → Fe⁺ + CO + 2 e⁻", "note": "The methods disagree on the spin of Fe(CO): in CCSD(T) the triplet, at the anion's structure, is 0.06 eV below the relaxed quintet that is given, in electronic energy. The methods disagree on the spin of Fe(CO): the triplet is lower in ωB97M-V, by up to 0.18 eV. The relaxed Fe(CO) is taken as the quintet in every method. The methods disagree on the spin of Fe⁺: the quartet is lower in ωB97M-V, by up to 0.13 eV. The relaxed Fe⁺ is taken as the sextet in every method. Its own record has more doubts.", "ωB97M-V": 7.97, "PBE0-D3(BJ)": 8.22, "r²SCAN-D4": 8.9, "B2GP-PLYP-D3(BJ)": 8.11, "CCSD(T)": 7.96}, {"member": "e⁻ + FeH(CO) → FeH⁺ + CO + 2 e⁻", "note": "CCSD(T) is unsure, since its triples move it by 0.63 eV for this value. In the reference determinant of B2GP-PLYP-D3(BJ), FeH(CO) is a mixture of spins (⟨S²⟩ is 4.07, against 3.75 for a pure quartet), which makes B2GP-PLYP-D3(BJ) less sure.", "ωB97M-V": 8.74, "PBE0-D3(BJ)": 9.07, "r²SCAN-D4": 9.65, "B2GP-PLYP-D3(BJ)": 9.14, "CCSD(T)": 8.93}, {"member": "e⁻ + FeH2(CO) → FeH2⁺ (rearranged) + CO + 2 e⁻", "note": "FeH2⁺ has 1 new H–H contact at a bonding distance (0.79 Å). So this value isn't comparable with an intact ion's. The methods disagree on the spin of FeH2(CO): the triplet is lower in r²SCAN-D4 and B2GP-PLYP-D3(BJ), by up to 0.25 eV. The relaxed FeH2(CO) is taken as the quintet in every method. ωB97M-V is 0.38 eV from CCSD(T) for this value, so the main value is unsure.", "ωB97M-V": 7.97, "PBE0-D3(BJ)": 8.27, "r²SCAN-D4": 8.72, "B2GP-PLYP-D3(BJ)": 7.85, "CCSD(T)": 8.35}], "agreement": {"margin": 0.05, "all methods": {"on_each_member's_sign": {"agree": 3, "disagree": 0}, "on_each_pair's_order": {"agree": 2, "disagree": 1}}, "PBE0-D3(BJ) against ωB97M-V": {"on_each_member's_sign": {"agree": 3, "disagree": 0}, "on_each_pair's_order": {"agree": 2, "disagree": 0, "too_close_to_tell": 1}, "mean_difference": 0.293, "mean_absolute_difference_as_percent_of_the_mean_size": 3.6, "mean_absolute_difference_in_changes_between_members_as_percent_of_their_mean_size": 10.4}, "r²SCAN-D4 against ωB97M-V": {"on_each_member's_sign": {"agree": 3, "disagree": 0}, "on_each_pair's_order": {"agree": 2, "disagree": 0, "too_close_to_tell": 1}, "mean_difference": 0.863, "mean_absolute_difference_as_percent_of_the_mean_size": 10.5, "mean_absolute_difference_in_changes_between_members_as_percent_of_their_mean_size": 23.4}, "B2GP-PLYP-D3(BJ) against ωB97M-V": {"on_each_member's_sign": {"agree": 3, "disagree": 0}, "on_each_pair's_order": {"agree": 2, "disagree": 0, "too_close_to_tell": 1}, "mean_difference": 0.14, "mean_absolute_difference_as_percent_of_the_mean_size": 2.7, "mean_absolute_difference_in_changes_between_members_as_percent_of_their_mean_size": 67.5}, "CCSD(T) against ωB97M-V": {"on_each_member's_sign": {"agree": 3, "disagree": 0}, "on_each_pair's_order": {"agree": 2, "disagree": 0, "too_close_to_tell": 1}, "mean_difference": 0.187, "mean_absolute_difference_as_percent_of_the_mean_size": 2.4, "mean_absolute_difference_in_changes_between_members_as_percent_of_their_mean_size": 50.6}}}, {"quantity": "the threshold at 0 K of dissociative attachment, with the electron on what remains, in eV", "methods_and_checks": ["A threshold is the least energy that an electron has to bring for the parts at rest, with no barrier or resonance calculated, and a negative one means that the step gives out energy. Single points in PySCF, in a triple-zeta basis with diffuse functions (quadruple zeta for CCSD(T)), on ωB97X-D3(BJ) structures, with a shared spin–orbit shift and, unless the value is vertical, zero-point energy. A member may never have been made. Each ion has the lowest form that any start reached. Other isomers weren't searched for, and may lie lower. Thresholds of attachment aren't checked against measurements."], "members": [{"member": "e⁻ + Fe(CO) → Fe⁻ + CO", "note": "The methods disagree on the spin of Fe(CO): in CCSD(T) the triplet, at the anion's structure, is 0.06 eV below the relaxed quintet that is given, in electronic energy. The methods disagree on the spin of Fe(CO): the triplet is lower in ωB97M-V, by up to 0.18 eV. The relaxed Fe(CO) is taken as the quintet in every method. ωB97M-V is 0.36 eV from CCSD(T) for this value, so the main value is unsure.", "ωB97M-V": -0.21, "PBE0-D3(BJ)": 0.32, "r²SCAN-D4": 0.7, "B2GP-PLYP-D3(BJ)": 0.25, "CCSD(T)": 0.15}, {"member": "e⁻ + FeH(CO) → FeH⁻ + CO", "note": "In the reference determinant of B2GP-PLYP-D3(BJ), FeH(CO) is a mixture of spins (⟨S²⟩ is 4.07, against 3.75 for a pure quartet), which makes B2GP-PLYP-D3(BJ) less sure.", "ωB97M-V": 0.43, "PBE0-D3(BJ)": 0.77, "r²SCAN-D4": 1.05, "B2GP-PLYP-D3(BJ)": 1.08, "CCSD(T)": 0.61}, {"member": "e⁻ + FeH2(CO) → FeH2⁻ + CO", "note": "The methods disagree on the spin of FeH2(CO): the triplet is lower in r²SCAN-D4 and B2GP-PLYP-D3(BJ), by up to 0.25 eV. The relaxed FeH2(CO) is taken as the quintet in every method. In the reference determinant of B2GP-PLYP-D3(BJ), FeH2⁻ is a mixture of spins (⟨S²⟩ is 4.29, against 3.75 for a pure quartet), which makes B2GP-PLYP-D3(BJ) less sure.", "ωB97M-V": -0.72, "PBE0-D3(BJ)": -0.44, "r²SCAN-D4": -0.34, "B2GP-PLYP-D3(BJ)": -0.32, "CCSD(T)": -0.48}], "agreement": {"margin": 0.05, "all methods": {"on_each_member's_sign": {"agree": 2, "disagree": 1}, "on_each_pair's_order": {"agree": 3, "disagree": 0}}, "PBE0-D3(BJ) against ωB97M-V": {"on_each_member's_sign": {"agree": 2, "disagree": 1}, "on_each_pair's_order": {"agree": 3, "disagree": 0}, "mean_difference": 0.383, "mean_absolute_difference_as_percent_of_the_mean_size": 84.6, "mean_absolute_difference_in_changes_between_members_as_percent_of_their_mean_size": 21.7}, "r²SCAN-D4 against ωB97M-V": {"on_each_member's_sign": {"agree": 2, "disagree": 1}, "on_each_pair's_order": {"agree": 3, "disagree": 0}, "mean_difference": 0.637, "mean_absolute_difference_as_percent_of_the_mean_size": 140.4, "mean_absolute_difference_in_changes_between_members_as_percent_of_their_mean_size": 46.1}, "B2GP-PLYP-D3(BJ) against ωB97M-V": {"on_each_member's_sign": {"agree": 2, "disagree": 1}, "on_each_pair's_order": {"agree": 3, "disagree": 0}, "mean_difference": 0.503, "mean_absolute_difference_as_percent_of_the_mean_size": 111.0, "mean_absolute_difference_in_changes_between_members_as_percent_of_their_mean_size": 21.7}, "CCSD(T) against ωB97M-V": {"on_each_member's_sign": {"agree": 2, "disagree": 1}, "on_each_pair's_order": {"agree": 3, "disagree": 0}, "mean_difference": 0.26, "mean_absolute_difference_as_percent_of_the_mean_size": 57.4, "mean_absolute_difference_in_changes_between_members_as_percent_of_their_mean_size": 15.7}}}]}